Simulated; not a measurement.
{"formula": "Ce2CrN3", "space_group": "Immm", "property": "surface energy and work function", "of": {"face": "(0 1 1)", "terminations": ["half a plane of N, with Cr at 0.61 Å beneath it as cut", "half a plane of N, with Ce at 0.69 Å beneath it as cut"]}, "method": {"name": "r²SCAN on a slab", "program": "dft", "known_error": "In our r²SCAN tests on four faces of Fe and Ni, work functions were 0.25 to 1.0 eV too low, and Fe's mean surface energy matched measurement; other magnets' are untested."}, "notes": ["The slab was started in the crystal's magnetic order, and no other was tried at the face.", "Its f electrons can settle in other orbitals than the crystal's, which isn't checked directly. In our tests that moved a metal's surface energy by about 0.1 J/m², and made an oxide's far too high.", "The surface stress is rough: in our test on one face of a metal, it went from 0.8 to 1.9 N/m with the mesh and the thickness.", "The moments are sizes, for each element's outermost atoms, however deep those lie. Each is within a sphere whose radius is about 0.4 of its atom's shortest bond, so a change in that bond at the face changes the value by that alone.", "The cut leaves half of one plane on each side, and a face that ends in a whole plane can have very different values.", "The cut breaks 20.1 Ce–N (2.34 to 2.58 Å), 17.9 Ce–Ce (3.65 to 3.83 Å), 17.9 Ce–Cr (3.15 Å) and 6.7 Cr–N (1.92 to 2.07 Å) bonds per nm², for the two new faces together.", "The slab's two sides differ, so its energy and stress are their means, and any pair of numbers is in the order of the terminations.", "The slab is bare and stoichiometric. A learned potential (PET-OMat) chose its cut and starting positions, from which r²SCAN relaxed it, with its middle held. A reconstruction may have been missed, and no other thickness was tried.", "The remaining notes are on the crystal's structure and ground state.", "r²SCAN leaves the 4f electron of trivalent Ce at the Fermi level, which can make an insulator a metal. A partly filled 4f shell has several states in r²SCAN, and a calculation can end in one that is up to 0.1 eV per atom above the lowest.", "r²SCAN can give a metal moments that are too large, or that the real one lacks, and can choose the wrong order."], "caution": "Some of these results are doubtful; see the notes after them.", "values": {"mean_surface_energy_J_per_m2": 1.86, "work_function_eV": [3.79, 2.39], "mean_tensile_surface_stress_averaged_over_directions_N_per_m": -0.8, "outer_atoms_move_out_from_slab_middle_A": [{"N": -0.18}, {"N": -0.5}], "moment_within_spheres_of_topmost_atoms_μB": [{"Cr": {"least": 1.65, "greatest": 2}}, {"Cr": 2.12}], "their_moment_within_spheres_in_the_crystal_μB": [{"Cr": 2.08}, {"Cr": 2.08}]}, "structure": {"cell": {"a": 3.425, "b": 3.831, "c": 12.476}, "sites": [["Ce", "4i", 0, 0, 0.354], ["Cr", "2a", 0, 0, 0], ["N", "2d", 0.5, 0, 0.5], ["N", "4i", 0, 0, 0.1662]], "relaxed_in": "r²SCAN", "starting_structure": "a calculated one from the Materials Project", "slab": {"atoms": 72, "thickness_A": 11.0, "surface_cell": {"a": 6.85, "b": 13.49, "gamma": 75.3}}}, "ground_state": {"method": "r²SCAN", "program": "dft", "energy_above_hull_meV_per_atom": 0, "magnetic_order": "antiferromagnetic"}, "notes_on_the_results": {"notes": ["Relaxing forms new Cr–N bonds of 1.84 Å in place of severed ones.", "It moves N atoms by up to 2.3 Å, so the values are of a face that has rearranged, and may no longer end as it was cut."]}, "run_times": {"this_property": ["The learned potential PET-OMat, first guess at the structure, which DFT may not use (12 atoms): 7 s on 4 vCPUs (Intel Xeon).", "The learned potential PET-OMat, screening and relaxations of candidate slabs, 3 runs (at most 96 atoms): from 43 s (1 face) to 4.7 min (12 faces) on 16 vCPUs, summing to 6.9 min.", "r²SCAN relaxation in a fixed cell, 3 runs (spin-polarised, cell with vacuum): from 72 s (24 atoms, 64 k-points, 4 steps) to 19 min (72 atoms, 18 k-points, 8 steps) on 16 vCPUs (Intel Xeon), summing to 23 min.", "r²SCAN single point, 6 runs (spin-polarised): from 43 s (12 atoms, 11×11×11 k-mesh) to 18 min (72 atoms, 40 k-points, cell with vacuum) on 16 vCPUs (Intel Xeon), summing to 32 min.", "r²SCAN single point with band energies (48 atoms, 72 k-points, bands at 20 k-points, spin-polarised, cell with vacuum): 6.1 min on 16 vCPUs (Intel Xeon).", "Together these used 18 vCPU-hours.", "These runs were for 3 cuts of its faces together."]}}